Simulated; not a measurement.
{"series": "The hops that limit the travel of guests with a vacancy of P in zinc-blende InP, at the charge -1", "what_changes": "the guest", "about": "These values are gathered from the members' own records, and the series may have further members that aren't given here. A pair of members is compared in the methods that have both. The methods disagree on it if two put it in opposite orders, each by more than any stated margin, and it's otherwise too close to tell if one is within that margin. Signs are counted likewise. A percentage is null where the mean size is within the margin. Agreement between methods doesn't show that they're right.", "quantities": [{"quantity": "the migration volume, in Å³", "methods_and_checks": ["Plane-wave PAW DFT, from supercells' stresses, with each method on its own lattice. This kind missed its check against measurements. The main methods missed five measured migration volumes, all small, by 93% of their mean size on average. Only one was in a host with a gap, germanium, where r²SCAN has the right sign but over twice the size. No saddle's anisotropy was checked. A migration volume can depend on the supercell's size, mostly in oxides and Ge. In r²SCAN a larger supercell changed 13 of 77 migration volumes by over 10% and 0.5 Å³, with a median of 19% among those. Ten of them were among the 32 in oxides, and two among the five in Ge."], "members": [{"member": "As on a site of P paired with a vacancy of P", "note": "The atom that moves most is P.", "r²SCAN": 6.9, "HSE06": 7.1, "DD-r²SCAN": 7.1}, {"member": "N on a site of P paired with a vacancy of P", "note": "The atom that moves most is N.", "r²SCAN": 9.1, "HSE06": 8.9, "DD-r²SCAN": 9.0}], "agreement": {"margin": 0.7, "all methods": {"on_each_member's_sign": {"agree": 2, "disagree": 0}, "on_each_pair's_order": {"agree": 1, "disagree": 0}}, "HSE06 against r²SCAN": {"on_each_member's_sign": {"agree": 2, "disagree": 0}, "on_each_pair's_order": {"agree": 1, "disagree": 0}, "mean_difference": 0.0, "mean_absolute_difference_as_percent_of_the_mean_size": 2.5, "mean_absolute_difference_in_changes_between_members_as_percent_of_their_mean_size": 18.2}, "DD-r²SCAN against r²SCAN": {"on_each_member's_sign": {"agree": 2, "disagree": 0}, "on_each_pair's_order": {"agree": 1, "disagree": 0}, "mean_difference": 0.05, "mean_absolute_difference_as_percent_of_the_mean_size": 1.9, "mean_absolute_difference_in_changes_between_members_as_percent_of_their_mean_size": 13.6}}}]}